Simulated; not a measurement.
{"material": "amorphous B₀.₇Hf₀.₃O₁.₆₅ on GaN", "family": "amorphous insulators on GaN and silicon carbide", "design": {"channel": "GaN", "host": "B", "guest": "Hf", "share": 0.3, "nitrogen": 0}, "what": "one periodic stack of amorphous B₀.₇Hf₀.₃O₁.₆₅ and GaN(0001), with two interfaces", "formula": "Ga120Hf14B32H18N120O85", "method": "Quenched from the melt with the learned potential PET-MAD, and partly relaxed in r²SCAN with the channel's inner planes held. The barriers use this stack's line-up, HSE06 edges for the channel, and dielectric-dependent PBE0 edges for the vibrating glass. The channel is two mirrored halves, whose backs are capped with hydrogen and face each other across a gap.", "check_against_measurements": {"summary": "Barriers for holes were compared with 18 photoemission values from three groups, mostly of simple oxides on GaN. A change of insulator within one group's values was 0.63 eV off, against 1.03 eV for predicting no change, but among the metal oxides alone it was hardly better than predicting no change. Barriers for electrons failed the same check (1.6 eV off, no better than no change), and oxynitrides, the interface's own dipole and the other properties are unchecked.", "properties": {"barrier for holes": {"bar": "missed, with an error in a change of 0.63 eV, where 0.5 was allowed and predicting no change gives 1.03", "least_change_taken_as_resolved": "0.65 eV"}}, "failed": {"barrier for electrons": "an error in a change of 1.63 eV, against a bar of 0.50 and 1.60 for predicting no change"}}, "caveats": ["The hybrid's gaps of these glasses can miss those of real films by about 2 eV either way. Silica's is 9.9 eV against a measured 8.9 (Afanas'ev and Stesmans, 2000), and MgO's barriers on GaN are 2.3 eV for holes and 0.1 for electrons, against a measured 1.2 and 2.8 (Supardan and colleagues, 2019)."], "caution": "Some of these results are doubtful; see the notes after them.", "quench_ps": 13.8, "barriers_ev": {"electrons": 2.734, "holes": 2.502}, "r2scan_gap_at_one_k_point_ev": 2.43, "largest_force_left_ev_angstrom": 0.117, "structure_from_learned_potential": {"lattice_angstrom": [[9.567, 5.524, 0.0], [-9.567, 5.524, 0.0], [0.0, 0.0, 45.833]], "sites_fractional": [["Ga", 0.9981, 0.497, 0.6147], ["Ga", 0.1598, 0.8307, 0.6157], ["Ga", 0.9959, 0.9978, 0.6118], ["Ga", 0.1605, 0.3259, 0.6121], ["Ga", 0.3313, 0.6598, 0.6108], ["Ga", 0.3276, 0.1618, 0.612], ["Ga", 0.4916, 0.4904, 0.6118], ["Ga", 0.6627, 0.8313, 0.6101], ["Ga", 0.496, 0.9891, 0.6126], ["Ga", 0.668, 0.3305, 0.6103], ["Ga", 0.8273, 0.6612, 0.611], ["Ga", 0.8313, 0.1616, 0.6114], ["N", 0.1634, 0.6659, 0.6005], ["N", 0.3288, 0.9934, 0.6003], ["N", 0.1638, 0.1617, 0.5975], ["N", 0.326, 0.4898, 0.5972], ["N", 0.4943, 0.8265, 0.5964], ["N", 0.4976, 0.3253, 0.5977], ["N", 0.6596, 0.6603, 0.5985], ["N", 0.8324, 0.9967, 0.597], ["N", 0.6611, 0.1577, 0.5983], ["N", 0.8349, 0.4985, 0.5978], ["N", 0.9967, 0.8311, 0.599], ["N", 0.9979, 0.3335, 0.5982], ["Ga", 0.1658, 0.6667, 0.5567], ["Ga", 0.3327, 0.9987, 0.5566], ["Ga", 0.1665, 0.1664, 0.5553], ["Ga", 0.3323, 0.4983, 0.5553], ["Ga", 0.4992, 0.8328, 0.5548], ["Ga", 0.4996, 0.3321, 0.5554], ["Ga", 0.6655, 0.6656, 0.5556], ["Ga", 0.8338, 0.0, 0.5551], ["Ga", 0.6657, 0.1648, 0.5557], ["Ga", 0.8345, 0.4999, 0.5555], ["Ga", 0.0004, 0.8336, 0.5561], ["Ga", 0.0002, 0.3342, 0.5559], ["N", 0.0, 0.5, 0.5415], ["N", 0.1667, 0.8333, 0.5415], ["N", 0.0, 0.0, 0.5415], ["N", 0.1667, 0.3333, 0.5415], ["N", 0.3333, 0.6667, 0.5415], ["N", 0.3333, 0.1667, 0.5415], ["N", 0.5, 0.5, 0.5415], ["N", 0.6667, 0.8333, 0.5415], ["N", 0.5, 0.0, 0.5415], ["N", 0.6667, 0.3333, 0.5415], ["N", 0.8333, 0.6667, 0.5415], ["N", 0.8333, 0.1667, 0.5415], ["Ga", 0.0, 0.5, 0.4988], ["Ga", 0.1667, 0.8333, 0.4988], ["Ga", 0.0, 0.0, 0.4988], ["Ga", 0.1667, 0.3333, 0.4988], ["Ga", 0.3333, 0.6667, 0.4988], ["Ga", 0.3333, 0.1667, 0.4988], ["Ga", 0.5, 0.5, 0.4988], ["Ga", 0.6667, 0.8333, 0.4988], ["Ga", 0.5, 0.0, 0.4988], ["Ga", 0.6667, 0.3333, 0.4988], ["Ga", 0.8333, 0.6667, 0.4988], ["Ga", 0.8333, 0.1667, 0.4988], ["N", 0.1667, 0.6667, 0.4849], ["N", 0.3333, 1.0, 0.4849], ["N", 0.1667, 0.1667, 0.4849], ["N", 0.3333, 0.5, 0.4849], ["N", 0.5, 0.8333, 0.4849], ["N", 0.5, 0.3333, 0.4849], ["N", 0.6667, 0.6667, 0.4849], ["N", 0.8333, 1.0, 0.4849], ["N", 0.6667, 0.1667, 0.4849], ["N", 0.8333, 0.5, 0.4849], ["N", 0.0, 0.8333, 0.4849], ["N", 1.0, 0.3333, 0.4849], ["Ga", 0.1667, 0.6667, 0.4422], ["Ga", 0.3333, 1.0, 0.4422], ["Ga", 0.1667, 0.1667, 0.4422], ["Ga", 0.3333, 0.5, 0.4422], ["Ga", 0.5, 0.8333, 0.4422], ["Ga", 0.5, 0.3333, 0.4422], ["Ga", 0.6667, 0.6667, 0.4422], ["Ga", 0.8333, 1.0, 0.4422], ["Ga", 0.6667, 0.1667, 0.4422], ["Ga", 0.8333, 0.5, 0.4422], ["Ga", 0.0, 0.8333, 0.4422], ["Ga", 1.0, 0.3333, 0.4422], ["N", 0.0, 0.5, 0.4282], ["N", 0.1667, 0.8333, 0.4282], ["N", 0.0, 0.0, 0.4282], ["N", 0.1667, 0.3333, 0.4282], ["N", 0.3333, 0.6667, 0.4282], ["N", 0.3333, 0.1667, 0.4282], ["N", 0.5, 0.5, 0.4282], ["N", 0.6667, 0.8333, 0.4282], ["N", 0.5, 0.0, 0.4282], ["N", 0.6667, 0.3333, 0.4282], ["N", 0.8333, 0.6667, 0.4282], ["N", 0.8333, 0.1667, 0.4282], ["Ga", 0.0, 0.5, 0.3855], ["Ga", 0.1667, 0.8333, 0.3855], ["Ga", 0.0, 0.0, 0.3855], ["Ga", 0.1667, 0.3333, 0.3855], ["Ga", 0.3333, 0.6667, 0.3855], ["Ga", 0.3333, 0.1667, 0.3855], ["Ga", 0.5, 0.5, 0.3855], ["Ga", 0.6667, 0.8333, 0.3855], ["Ga", 0.5, 0.0, 0.3855], ["Ga", 0.6667, 0.3333, 0.3855], ["Ga", 0.8333, 0.6667, 0.3855], ["Ga", 0.8333, 0.1667, 0.3855], ["N", 0.1667, 0.6667, 0.3715], ["N", 0.3333, 1.0, 0.3715], ["N", 0.1667, 0.1667, 0.3715], ["N", 0.3333, 0.5, 0.3715], ["N", 0.5, 0.8333, 0.3715], ["N", 0.5, 0.3333, 0.3715], ["N", 0.6667, 0.6667, 0.3715], ["N", 0.8333, 1.0, 0.3715], ["N", 0.6667, 0.1667, 0.3715], ["N", 0.8333, 0.5, 0.3715], ["N", 0.0, 0.8333, 0.3715], ["N", 1.0, 0.3333, 0.3715], ["H", 0.3333, 1.0, 0.3493], ["H", 0.1667, 0.1667, 0.3493], ["H", 0.3333, 0.5, 0.3493], ["H", 0.5, 0.8333, 0.3493], ["H", 0.6667, 0.6667, 0.3493], ["H", 0.6667, 0.1667, 0.3493], ["H", 0.8333, 0.5, 0.3493], ["H", 0.0, 0.8333, 0.3493], ["H", 1.0, 0.3333, 0.3493], ["Ga", 0.0019, 0.5013, 0.0012], ["Ga", 0.1709, 0.8304, 0.9979], ["Ga", 0.999, 0.9954, 0.9987], ["Ga", 0.1679, 0.3342, 0.9997], ["Ga", 0.3295, 0.6673, 0.0002], ["Ga", 0.3351, 0.1718, 0.9996], ["Ga", 0.5019, 0.5049, 0.002], ["Ga", 0.6669, 0.8433, 0.002], ["Ga", 0.5039, 0.9988, 0.0047], ["Ga", 0.6672, 0.3384, 0.9997], ["Ga", 0.8395, 0.6724, 0.9985], ["Ga", 0.8385, 0.1703, 0.9988], ["N", 0.1651, 0.6663, 0.0151], ["N", 0.3373, 0.0045, 0.0124], ["N", 0.1645, 0.1639, 0.0135], ["N", 0.334, 0.5031, 0.0143], ["N", 0.4954, 0.831, 0.0163], ["N", 0.5013, 0.3375, 0.0149], ["N", 0.6695, 0.6736, 0.0129], ["N", 0.8384, 0.0063, 0.0144], ["N", 0.6699, 0.1697, 0.0128], ["N", 0.8338, 0.5035, 0.0137], ["N", 0.008, 0.8347, 0.0137], ["N", 0.003, 0.3337, 0.0144], ["Ga", 0.1664, 0.6669, 0.0568], ["Ga", 0.3322, 0.0003, 0.0563], ["Ga", 0.1657, 0.1659, 0.056], ["Ga", 0.3329, 0.5004, 0.0567], ["Ga", 0.4989, 0.8318, 0.058], ["Ga", 0.5001, 0.3336, 0.0569], ["Ga", 0.6677, 0.6675, 0.0563], ["Ga", 0.8353, 0.0018, 0.0566], ["Ga", 0.6686, 0.1683, 0.0566], ["Ga", 0.8338, 0.5012, 0.0562], ["Ga", 0.0014, 0.8336, 0.0559], ["Ga", 0.001, 0.3334, 0.0566], ["N", 0.0, 0.5, 0.0706], ["N", 0.1667, 0.8333, 0.0706], ["N", 0.0, 0.0, 0.0706], ["N", 0.1667, 0.3333, 0.0706], ["N", 0.3333, 0.6667, 0.0706], ["N", 0.3333, 0.1667, 0.0706], ["N", 0.5, 0.5, 0.0706], ["N", 0.6667, 0.8333, 0.0706], ["N", 0.5, 0.0, 0.0706], ["N", 0.6667, 0.3333, 0.0706], ["N", 0.8333, 0.6667, 0.0706], ["N", 0.8333, 0.1667, 0.0706], ["Ga", 0.0, 0.5, 0.1133], ["Ga", 0.1667, 0.8333, 0.1133], ["Ga", 0.0, 0.0, 0.1133], ["Ga", 0.1667, 0.3333, 0.1133], ["Ga", 0.3333, 0.6667, 0.1133], ["Ga", 0.3333, 0.1667, 0.1133], ["Ga", 0.5, 0.5, 0.1133], ["Ga", 0.6667, 0.8333, 0.1133], ["Ga", 0.5, 0.0, 0.1133], ["Ga", 0.6667, 0.3333, 0.1133], ["Ga", 0.8333, 0.6667, 0.1133], ["Ga", 0.8333, 0.1667, 0.1133], ["N", 0.1667, 0.6667, 0.1273], ["N", 0.3333, 1.0, 0.1273], ["N", 0.1667, 0.1667, 0.1273], ["N", 0.3333, 0.5, 0.1273], ["N", 0.5, 0.8333, 0.1273], ["N", 0.5, 0.3333, 0.1273], ["N", 0.6667, 0.6667, 0.1273], ["N", 0.8333, 1.0, 0.1273], ["N", 0.6667, 0.1667, 0.1273], ["N", 0.8333, 0.5, 0.1273], ["N", 0.0, 0.8333, 0.1273], ["N", 1.0, 0.3333, 0.1273], ["Ga", 0.1667, 0.6667, 0.17], ["Ga", 0.3333, 1.0, 0.17], ["Ga", 0.1667, 0.1667, 0.17], ["Ga", 0.3333, 0.5, 0.17], ["Ga", 0.5, 0.8333, 0.17], ["Ga", 0.5, 0.3333, 0.17], ["Ga", 0.6667, 0.6667, 0.17], ["Ga", 0.8333, 1.0, 0.17], ["Ga", 0.6667, 0.1667, 0.17], ["Ga", 0.8333, 0.5, 0.17], ["Ga", 0.0, 0.8333, 0.17], ["Ga", 1.0, 0.3333, 0.17], ["N", 0.0, 0.5, 0.184], ["N", 0.1667, 0.8333, 0.184], ["N", 0.0, 0.0, 0.184], ["N", 0.1667, 0.3333, 0.184], ["N", 0.3333, 0.6667, 0.184], ["N", 0.3333, 0.1667, 0.184], ["N", 0.5, 0.5, 0.184], ["N", 0.6667, 0.8333, 0.184], ["N", 0.5, 0.0, 0.184], ["N", 0.6667, 0.3333, 0.184], ["N", 0.8333, 0.6667, 0.184], ["N", 0.8333, 0.1667, 0.184], ["Ga", 0.0, 0.5, 0.2267], ["Ga", 0.1667, 0.8333, 0.2267], ["Ga", 0.0, 0.0, 0.2267], ["Ga", 0.1667, 0.3333, 0.2267], ["Ga", 0.3333, 0.6667, 0.2267], ["Ga", 0.3333, 0.1667, 0.2267], ["Ga", 0.5, 0.5, 0.2267], ["Ga", 0.6667, 0.8333, 0.2267], ["Ga", 0.5, 0.0, 0.2267], ["Ga", 0.6667, 0.3333, 0.2267], ["Ga", 0.8333, 0.6667, 0.2267], ["Ga", 0.8333, 0.1667, 0.2267], ["N", 0.1667, 0.6667, 0.2406], ["N", 0.3333, 1.0, 0.2406], ["N", 0.1667, 0.1667, 0.2406], ["N", 0.3333, 0.5, 0.2406], ["N", 0.5, 0.8333, 0.2406], ["N", 0.5, 0.3333, 0.2406], ["N", 0.6667, 0.6667, 0.2406], ["N", 0.8333, 1.0, 0.2406], ["N", 0.6667, 0.1667, 0.2406], ["N", 0.8333, 0.5, 0.2406], ["N", 0.0, 0.8333, 0.2406], ["N", 1.0, 0.3333, 0.2406], ["H", 0.3333, 1.0, 0.2629], ["H", 0.1667, 0.1667, 0.2629], ["H", 0.3333, 0.5, 0.2629], ["H", 0.5, 0.8333, 0.2629], ["H", 0.6667, 0.6667, 0.2629], ["H", 0.6667, 0.1667, 0.2629], ["H", 0.8333, 0.5, 0.2629], ["H", 0.0, 0.8333, 0.2629], ["H", 1.0, 0.3333, 0.2629], ["O", 0.0098, 0.4989, 0.6567], ["O", 0.8602, 0.9986, 0.7596], ["B", 0.9303, 0.3722, 0.9468], ["B", 0.8969, 0.9047, 0.7508], ["O", 0.1508, 0.297, 0.7384], ["O", 0.467, 0.9298, 0.7379], ["B", 0.2919, 0.3454, 0.7421], ["O", 0.4902, 0.0678, 0.8574], ["O", 0.075, 0.5794, 0.7266], ["O", 0.6613, 0.3649, 0.9609], ["O", 0.2128, 0.3409, 0.9604], ["O", 0.3687, 0.3356, 0.7184], ["B", 0.9258, 0.6922, 0.821], ["B", 0.8255, 0.6595, 0.7479], ["O", 0.6032, 0.2676, 0.7609], ["O", 0.9298, 0.9137, 0.8563], ["O", 0.3626, 0.6275, 0.6481], ["O", 0.3817, 0.4794, 0.8454], ["Hf", 0.1291, 0.8724, 0.7698], ["O", 0.0395, 0.3541, 0.8696], ["B", 0.0155, 0.2207, 0.8749], ["Hf", 0.7671, 0.2908, 0.7856], ["O", 0.8005, 0.7647, 0.7538], ["O", 0.8923, 0.3612, 0.9181], ["B", 0.6349, 0.8582, 0.9443], ["O", 0.8683, 0.2304, 0.959], ["B", 0.27, 0.7578, 0.9466], ["O", 0.3486, 0.5458, 0.6958], ["O", 0.3158, 0.2511, 0.7637], ["O", 0.9562, 0.9566, 0.9601], ["Hf", 0.4925, 0.4933, 0.6882], ["O", 0.1401, 0.833, 0.6572], ["B", 0.532, 0.8137, 0.8567], ["B", 0.322, 0.6184, 0.6759], ["O", 0.0062, 0.4883, 0.9617], ["O", 0.6641, 0.8595, 0.6489], ["O", 0.7229, 0.3372, 0.6495], ["O", 0.0037, 0.0191, 0.6532], ["O", 0.4926, 0.1789, 0.6533], ["B", 0.3474, 0.9822, 0.8595], ["O", 0.6493, 0.88, 0.7892], ["O", 0.2613, 0.1113, 0.6542], ["B", 0.6127, 0.0751, 0.8638], ["O", 0.8395, 0.4805, 0.7003], ["O", 0.8628, 0.8287, 0.9168], ["O", 0.4895, 0.9378, 0.6528], ["O", 0.9112, 0.1206, 0.8919], ["B", 0.4281, 0.957, 0.7636], ["Hf", 0.5924, 0.575, 0.8412], ["O", 0.6833, 0.6561, 0.6878], ["O", 0.1055, 0.1944, 0.8583], ["O", 0.9196, 0.4484, 0.7654], ["O", 0.595, 0.1548, 0.9341], ["O", 0.3685, 0.4899, 0.7559], ["O", 0.6753, 0.93, 0.9184], ["O", 0.6563, 0.182, 0.6893], ["O", 0.7236, 0.2005, 0.8744], ["O", 0.7212, 0.537, 0.7377], ["B", 0.4591, 0.5236, 0.776], ["O", 0.8457, 0.7026, 0.9595], ["O", 0.2835, 0.8532, 0.8711], ["O", 0.1656, 0.728, 0.7886], ["O", 0.3326, 0.6966, 0.9614], ["Hf", 0.1072, 0.9535, 0.6886], ["O", 0.0138, 0.8257, 0.8097], ["O", 0.6268, 0.4704, 0.8715], ["O", 0.0298, 0.9449, 0.7406], ["O", 0.2575, 0.6949, 0.6848], ["Hf", 0.0994, 0.0273, 0.8357], ["Hf", 0.76, 0.154, 0.9192], ["Hf", 0.4497, 0.2147, 0.7359], ["O", 0.9561, 0.6746, 0.7536], ["O", 0.1795, 0.8466, 0.713], ["B", 0.3312, 0.336, 0.958], ["O", 0.1906, 0.2726, 0.8039], ["Hf", 0.8588, 0.3753, 0.8487], ["O", 0.6536, 0.9354, 0.9685], ["O", 0.1309, 0.2802, 0.6515], ["O", 0.3493, 0.2253, 0.9609], ["O", 0.7097, 0.3428, 0.8227], ["O", 0.9291, 0.7675, 0.6936], ["O", 0.5665, 0.3322, 0.9133], ["O", 0.3613, 0.0843, 0.6972], ["O", 0.2784, 0.7574, 0.9165], ["O", 0.9155, 0.3004, 0.8183], ["O", 0.8504, 0.174, 0.6504], ["B", 0.221, 0.1953, 0.7863], ["O", 0.5413, 0.8449, 0.6924], ["B", 0.5409, 0.5843, 0.9392], ["Hf", 0.7972, 0.8981, 0.8859], ["O", 0.9649, 0.2637, 0.7087], ["B", 0.8926, 0.8291, 0.9463], ["B", 0.3346, 0.7889, 0.8897], ["O", 0.5887, 0.7177, 0.9484], ["B", 0.1161, 0.634, 0.8107], ["O", 0.7923, 0.643, 0.8269], ["B", 0.5317, 0.8697, 0.8025], ["B", 0.3741, 0.1308, 0.6685], ["B", 0.0679, 0.2387, 0.715], ["B", 0.6225, 0.2327, 0.6661], ["O", 0.1589, 0.056, 0.7917], ["O", 0.6286, 0.7515, 0.8608], ["O", 0.432, 0.7583, 0.8797], ["O", 0.2079, 0.8253, 0.9594], ["B", 0.7218, 0.4605, 0.7137], ["O", 0.2653, 0.0339, 0.8497], ["O", 0.6401, 0.9672, 0.8621], ["Hf", 0.0483, 0.6519, 0.6881], ["O", 0.5893, 0.3671, 0.7042], ["O", 0.0873, 0.1462, 0.6953], ["Hf", 0.1881, 0.3989, 0.8352], ["Hf", 0.3925, 0.894, 0.6975], ["B", 0.603, 0.2836, 0.9374], ["B", 0.7465, 0.9945, 0.7734], ["O", 0.4638, 0.4776, 0.9596], ["O", 0.7396, 0.1115, 0.7728], ["B", 0.0688, 0.1555, 0.6641], ["O", 0.5665, 0.5529, 0.9124], ["O", 0.4601, 0.9314, 0.7906], ["B", 0.9876, 0.5587, 0.7482], ["O", 0.5466, 0.5531, 0.7957], ["O", 0.4658, 0.4303, 0.6494], ["O", 0.8346, 0.6512, 0.6505], ["O", 0.9885, 0.6061, 0.826], ["O", 0.4804, 0.7969, 0.8275], ["B", 0.8079, 0.6934, 0.6759], ["Hf", 0.868, 0.3085, 0.6786], ["B", 0.5723, 0.8792, 0.6639], ["O", 0.3382, 0.0144, 0.7614], ["O", 0.1726, 0.5573, 0.8199], ["B", 0.587, 0.4495, 0.8999]]}, "structure_after_r2scan": {"lattice_angstrom": [[9.567, 5.524, 0.0], [-9.567, 5.524, 0.0], [0.0, 0.0, 45.833]], "sites_fractional": [["Ga", 0.0001, 0.5002, 0.6144], ["Ga", 0.1628, 0.8345, 0.6155], ["Ga", 0.9977, 0.9999, 0.6115], ["Ga", 0.1609, 0.3277, 0.6117], ["Ga", 0.3335, 0.6624, 0.6106], ["Ga", 0.3284, 0.1655, 0.6105], ["Ga", 0.4936, 0.494, 0.6125], ["Ga", 0.6641, 0.8343, 0.611], ["Ga", 0.4979, 0.9934, 0.6119], ["Ga", 0.6692, 0.3341, 0.6102], ["Ga", 0.8299, 0.6641, 0.6114], ["Ga", 0.8328, 0.1647, 0.6116], ["N", 0.1657, 0.669, 0.6004], ["N", 0.3308, 0.9966, 0.5997], ["N", 0.1635, 0.164, 0.5968], ["N", 0.3278, 0.4919, 0.5974], ["N", 0.4968, 0.8299, 0.5965], ["N", 0.4993, 0.3298, 0.5976], ["N", 0.662, 0.6639, 0.5991], ["N", 0.8333, 0.9992, 0.5973], ["N", 0.6631, 0.1617, 0.5983], ["N", 0.8367, 0.5018, 0.5977], ["N", 0.9991, 0.8334, 0.599], ["N", 0.9986, 0.336, 0.5982], ["Ga", 0.166, 0.6671, 0.5566], ["Ga", 0.3328, 0.9988, 0.5562], ["Ga", 0.1661, 0.1667, 0.5549], ["Ga", 0.3326, 0.4983, 0.5554], ["Ga", 0.4998, 0.8331, 0.5548], ["Ga", 0.4999, 0.3332, 0.5553], ["Ga", 0.6657, 0.6661, 0.5559], ["Ga", 0.8337, 0.0002, 0.5552], ["Ga", 0.6661, 0.1655, 0.5556], ["Ga", 0.8348, 0.5006, 0.5555], ["Ga", 0.0006, 0.8338, 0.5561], ["Ga", 0.0002, 0.3345, 0.5558], ["N", 0.0, 0.5, 0.5415], ["N", 0.1667, 0.8333, 0.5415], ["N", 0.0, 0.0, 0.5415], ["N", 0.1667, 0.3333, 0.5415], ["N", 0.3333, 0.6667, 0.5415], ["N", 0.3333, 0.1667, 0.5415], ["N", 0.5, 0.5, 0.5415], ["N", 0.6667, 0.8333, 0.5415], ["N", 0.5, 0.0, 0.5415], ["N", 0.6667, 0.3333, 0.5415], ["N", 0.8333, 0.6667, 0.5415], ["N", 0.8333, 0.1667, 0.5415], ["Ga", 0.0, 0.5, 0.4988], ["Ga", 0.1667, 0.8333, 0.4988], ["Ga", 0.0, 0.0, 0.4988], ["Ga", 0.1667, 0.3333, 0.4988], ["Ga", 0.3333, 0.6667, 0.4988], ["Ga", 0.3333, 0.1667, 0.4988], ["Ga", 0.5, 0.5, 0.4988], ["Ga", 0.6667, 0.8333, 0.4988], ["Ga", 0.5, 0.0, 0.4988], ["Ga", 0.6667, 0.3333, 0.4988], ["Ga", 0.8333, 0.6667, 0.4988], ["Ga", 0.8333, 0.1667, 0.4988], ["N", 0.1667, 0.6667, 0.4849], ["N", 0.3333, 1.0, 0.4849], ["N", 0.1667, 0.1667, 0.4849], ["N", 0.3333, 0.5, 0.4849], ["N", 0.5, 0.8333, 0.4849], ["N", 0.5, 0.3333, 0.4849], ["N", 0.6667, 0.6667, 0.4849], ["N", 0.8333, 1.0, 0.4849], ["N", 0.6667, 0.1667, 0.4849], ["N", 0.8333, 0.5, 0.4849], ["N", 0.0, 0.8333, 0.4849], ["N", 1.0, 0.3333, 0.4849], ["Ga", 0.1667, 0.6667, 0.4422], ["Ga", 0.3333, 1.0, 0.4422], ["Ga", 0.1667, 0.1667, 0.4422], ["Ga", 0.3333, 0.5, 0.4422], ["Ga", 0.5, 0.8333, 0.4422], ["Ga", 0.5, 0.3333, 0.4422], ["Ga", 0.6667, 0.6667, 0.4422], ["Ga", 0.8333, 1.0, 0.4422], ["Ga", 0.6667, 0.1667, 0.4422], ["Ga", 0.8333, 0.5, 0.4422], ["Ga", 0.0, 0.8333, 0.4422], ["Ga", 1.0, 0.3333, 0.4422], ["N", 0.0, 0.5, 0.4282], ["N", 0.1667, 0.8333, 0.4282], ["N", 0.0, 0.0, 0.4282], ["N", 0.1667, 0.3333, 0.4282], ["N", 0.3333, 0.6667, 0.4282], ["N", 0.3333, 0.1667, 0.4282], ["N", 0.5, 0.5, 0.4282], ["N", 0.6667, 0.8333, 0.4282], ["N", 0.5, 0.0, 0.4282], ["N", 0.6667, 0.3333, 0.4282], ["N", 0.8333, 0.6667, 0.4282], ["N", 0.8333, 0.1667, 0.4282], ["Ga", 0.0, 0.5, 0.3855], ["Ga", 0.1667, 0.8333, 0.3855], ["Ga", 0.0, 0.0, 0.3855], ["Ga", 0.1667, 0.3333, 0.3855], ["Ga", 0.3333, 0.6667, 0.3855], ["Ga", 0.3333, 0.1667, 0.3855], ["Ga", 0.5, 0.5, 0.3855], ["Ga", 0.6667, 0.8333, 0.3855], ["Ga", 0.5, 0.0, 0.3855], ["Ga", 0.6667, 0.3333, 0.3855], ["Ga", 0.8333, 0.6667, 0.3855], ["Ga", 0.8333, 0.1667, 0.3855], ["N", 0.1667, 0.6667, 0.3715], ["N", 0.3333, 1.0, 0.3715], ["N", 0.1667, 0.1667, 0.3715], ["N", 0.3333, 0.5, 0.3715], ["N", 0.5, 0.8333, 0.3715], ["N", 0.5, 0.3333, 0.3715], ["N", 0.6667, 0.6667, 0.3715], ["N", 0.8333, 1.0, 0.3715], ["N", 0.6667, 0.1667, 0.3715], ["N", 0.8333, 0.5, 0.3715], ["N", 0.0, 0.8333, 0.3715], ["N", 1.0, 0.3333, 0.3715], ["H", 0.3333, 1.0, 0.3493], ["H", 0.1667, 0.1667, 0.3493], ["H", 0.3333, 0.5, 0.3493], ["H", 0.5, 0.8333, 0.3493], ["H", 0.6667, 0.6667, 0.3493], ["H", 0.6667, 0.1667, 0.3493], ["H", 0.8333, 0.5, 0.3493], ["H", 0.0, 0.8333, 0.3493], ["H", 1.0, 0.3333, 0.3493], ["Ga", 0.0012, 0.5008, 0.0011], ["Ga", 0.1721, 0.8297, 0.9974], ["Ga", 0.998, 0.9942, 0.9988], ["Ga", 0.168, 0.3339, 1.0], ["Ga", 0.3292, 0.666, 0.0011], ["Ga", 0.3351, 0.1715, 0.9995], ["Ga", 0.5023, 0.5055, 0.0022], ["Ga", 0.6656, 0.8434, 0.0019], ["Ga", 0.5051, 0.9982, 0.0041], ["Ga", 0.6664, 0.338, 0.9994], ["Ga", 0.8394, 0.6718, 0.9987], ["Ga", 0.838, 0.1704, 0.9982], ["N", 0.1644, 0.6657, 0.0152], ["N", 0.3381, 0.0042, 0.012], ["N", 0.1642, 0.1631, 0.0134], ["N", 0.334, 0.502, 0.0147], ["N", 0.4952, 0.8306, 0.0166], ["N", 0.5016, 0.3377, 0.0148], ["N", 0.6699, 0.6743, 0.0129], ["N", 0.8379, 0.0062, 0.0142], ["N", 0.6702, 0.1699, 0.0126], ["N", 0.8332, 0.5026, 0.0136], ["N", 0.0088, 0.8343, 0.0136], ["N", 0.0026, 0.3331, 0.0141], ["Ga", 0.1661, 0.6669, 0.0568], ["Ga", 0.3324, 0.0002, 0.0561], ["Ga", 0.1656, 0.1657, 0.056], ["Ga", 0.3328, 0.5002, 0.0569], ["Ga", 0.4989, 0.832, 0.0582], ["Ga", 0.5002, 0.3336, 0.0568], ["Ga", 0.6678, 0.6678, 0.0563], ["Ga", 0.8353, 0.002, 0.0565], ["Ga", 0.6685, 0.1682, 0.0564], ["Ga", 0.8336, 0.501, 0.0561], ["Ga", 0.0017, 0.8336, 0.0559], ["Ga", 0.0008, 0.3332, 0.0564], ["N", 0.0, 0.5, 0.0706], ["N", 0.1667, 0.8333, 0.0706], ["N", 0.0, 0.0, 0.0706], ["N", 0.1667, 0.3333, 0.0706], ["N", 0.3333, 0.6667, 0.0706], ["N", 0.3333, 0.1667, 0.0706], ["N", 0.5, 0.5, 0.0706], ["N", 0.6667, 0.8333, 0.0706], ["N", 0.5, 0.0, 0.0706], ["N", 0.6667, 0.3333, 0.0706], ["N", 0.8333, 0.6667, 0.0706], ["N", 0.8333, 0.1667, 0.0706], ["Ga", 0.0, 0.5, 0.1133], ["Ga", 0.1667, 0.8333, 0.1133], ["Ga", 0.0, 0.0, 0.1133], ["Ga", 0.1667, 0.3333, 0.1133], ["Ga", 0.3333, 0.6667, 0.1133], ["Ga", 0.3333, 0.1667, 0.1133], ["Ga", 0.5, 0.5, 0.1133], ["Ga", 0.6667, 0.8333, 0.1133], ["Ga", 0.5, 0.0, 0.1133], ["Ga", 0.6667, 0.3333, 0.1133], ["Ga", 0.8333, 0.6667, 0.1133], ["Ga", 0.8333, 0.1667, 0.1133], ["N", 0.1667, 0.6667, 0.1273], ["N", 0.3333, 1.0, 0.1273], ["N", 0.1667, 0.1667, 0.1273], ["N", 0.3333, 0.5, 0.1273], ["N", 0.5, 0.8333, 0.1273], ["N", 0.5, 0.3333, 0.1273], ["N", 0.6667, 0.6667, 0.1273], ["N", 0.8333, 1.0, 0.1273], ["N", 0.6667, 0.1667, 0.1273], ["N", 0.8333, 0.5, 0.1273], ["N", 0.0, 0.8333, 0.1273], ["N", 1.0, 0.3333, 0.1273], ["Ga", 0.1667, 0.6667, 0.17], ["Ga", 0.3333, 1.0, 0.17], ["Ga", 0.1667, 0.1667, 0.17], ["Ga", 0.3333, 0.5, 0.17], ["Ga", 0.5, 0.8333, 0.17], ["Ga", 0.5, 0.3333, 0.17], ["Ga", 0.6667, 0.6667, 0.17], ["Ga", 0.8333, 1.0, 0.17], ["Ga", 0.6667, 0.1667, 0.17], ["Ga", 0.8333, 0.5, 0.17], ["Ga", 0.0, 0.8333, 0.17], ["Ga", 1.0, 0.3333, 0.17], ["N", 0.0, 0.5, 0.184], ["N", 0.1667, 0.8333, 0.184], ["N", 0.0, 0.0, 0.184], ["N", 0.1667, 0.3333, 0.184], ["N", 0.3333, 0.6667, 0.184], ["N", 0.3333, 0.1667, 0.184], ["N", 0.5, 0.5, 0.184], ["N", 0.6667, 0.8333, 0.184], ["N", 0.5, 0.0, 0.184], ["N", 0.6667, 0.3333, 0.184], ["N", 0.8333, 0.6667, 0.184], ["N", 0.8333, 0.1667, 0.184], ["Ga", 0.0, 0.5, 0.2267], ["Ga", 0.1667, 0.8333, 0.2267], ["Ga", 0.0, 0.0, 0.2267], ["Ga", 0.1667, 0.3333, 0.2267], ["Ga", 0.3333, 0.6667, 0.2267], ["Ga", 0.3333, 0.1667, 0.2267], ["Ga", 0.5, 0.5, 0.2267], ["Ga", 0.6667, 0.8333, 0.2267], ["Ga", 0.5, 0.0, 0.2267], ["Ga", 0.6667, 0.3333, 0.2267], ["Ga", 0.8333, 0.6667, 0.2267], ["Ga", 0.8333, 0.1667, 0.2267], ["N", 0.1667, 0.6667, 0.2406], ["N", 0.3333, 1.0, 0.2406], ["N", 0.1667, 0.1667, 0.2406], ["N", 0.3333, 0.5, 0.2406], ["N", 0.5, 0.8333, 0.2406], ["N", 0.5, 0.3333, 0.2406], ["N", 0.6667, 0.6667, 0.2406], ["N", 0.8333, 1.0, 0.2406], ["N", 0.6667, 0.1667, 0.2406], ["N", 0.8333, 0.5, 0.2406], ["N", 0.0, 0.8333, 0.2406], ["N", 1.0, 0.3333, 0.2406], ["H", 0.3333, 1.0, 0.2629], ["H", 0.1667, 0.1667, 0.2629], ["H", 0.3333, 0.5, 0.2629], ["H", 0.5, 0.8333, 0.2629], ["H", 0.6667, 0.6667, 0.2629], ["H", 0.6667, 0.1667, 0.2629], ["H", 0.8333, 0.5, 0.2629], ["H", 0.0, 0.8333, 0.2629], ["H", 1.0, 0.3333, 0.2629], ["O", 0.0154, 0.5051, 0.6565], ["O", 0.8815, 0.0217, 0.7577], ["B", 0.9329, 0.3736, 0.9462], ["B", 0.9176, 0.9262, 0.7497], ["O", 0.1675, 0.3062, 0.7362], ["O", 0.4858, 0.0113, 0.7329], ["B", 0.3036, 0.331, 0.7374], ["O", 0.5112, 0.0856, 0.8513], ["O", 0.0875, 0.5917, 0.7266], ["O", 0.6607, 0.3599, 0.9605], ["O", 0.2137, 0.3429, 0.9607], ["O", 0.362, 0.3066, 0.7126], ["B", 0.9223, 0.7014, 0.8216], ["B", 0.8453, 0.6797, 0.7479], ["O", 0.6176, 0.2811, 0.7617], ["O", 0.9451, 0.9047, 0.8606], ["O", 0.372, 0.6381, 0.6477], ["O", 0.3769, 0.4848, 0.8438], ["Hf", 0.1376, 0.8883, 0.7718], ["O", 0.0453, 0.3552, 0.8688], ["B", 0.0162, 0.2197, 0.8717], ["Hf", 0.7832, 0.3058, 0.7853], ["O", 0.8223, 0.7867, 0.7536], ["O", 0.9003, 0.3653, 0.9172], ["B", 0.6364, 0.8637, 0.9445], ["O", 0.8678, 0.2306, 0.9579], ["B", 0.2744, 0.7543, 0.9468], ["O", 0.3546, 0.551, 0.6951], ["O", 0.322, 0.2425, 0.7603], ["O", 0.9524, 0.9525, 0.9603], ["Hf", 0.4974, 0.4954, 0.69], ["O", 0.1555, 0.8452, 0.6574], ["B", 0.5409, 0.8284, 0.8547], ["B", 0.3289, 0.625, 0.6754], ["O", 0.0054, 0.489, 0.9616], ["O", 0.6676, 0.8657, 0.6499], ["O", 0.7304, 0.3496, 0.6492], ["O", 0.0075, 0.0215, 0.6527], ["O", 0.5005, 0.1908, 0.6518], ["B", 0.3741, 0.0129, 0.8602], ["O", 0.6817, 0.8949, 0.79], ["O", 0.2681, 0.1271, 0.6514], ["B", 0.6303, 0.0915, 0.8608], ["O", 0.8503, 0.4911, 0.7011], ["O", 0.8555, 0.8232, 0.9173], ["O", 0.4943, 0.946, 0.6525], ["O", 0.9172, 0.1207, 0.8897], ["B", 0.4388, 0.9688, 0.761], ["Hf", 0.5853, 0.58, 0.84], ["O", 0.6919, 0.6574, 0.6877], ["O", 0.0964, 0.1916, 0.8519], ["O", 0.9366, 0.4693, 0.7668], ["O", 0.5999, 0.162, 0.93], ["O", 0.4106, 0.4865, 0.7475], ["O", 0.6804, 0.9347, 0.9185], ["O", 0.6595, 0.1959, 0.6894], ["O", 0.7395, 0.2145, 0.8723], ["O", 0.7398, 0.5563, 0.7389], ["B", 0.4776, 0.5174, 0.7714], ["O", 0.8446, 0.6982, 0.9596], ["O", 0.3261, 0.9152, 0.8814], ["O", 0.1711, 0.745, 0.7917], ["O", 0.3321, 0.6905, 0.9624], ["Hf", 0.1174, 0.9654, 0.6887], ["O", 0.01, 0.8351, 0.8097], ["O", 0.6134, 0.4743, 0.8708], ["O", 0.05, 0.9643, 0.7396], ["O", 0.2645, 0.7019, 0.6842], ["Hf", 0.1026, 0.0197, 0.8369], ["Hf", 0.7657, 0.1595, 0.9171], ["Hf", 0.469, 0.2069, 0.7343], ["O", 0.9751, 0.6933, 0.7536], ["O", 0.1914, 0.8569, 0.7126], ["B", 0.3319, 0.3382, 0.9581], ["O", 0.2166, 0.3109, 0.7971], ["Hf", 0.8822, 0.3938, 0.8482], ["O", 0.6495, 0.9393, 0.9688], ["O", 0.1285, 0.2829, 0.6509], ["O", 0.3506, 0.228, 0.9609], ["O", 0.7292, 0.3539, 0.8228], ["O", 0.9393, 0.7774, 0.6942], ["O", 0.5625, 0.341, 0.9133], ["O", 0.3601, 0.0882, 0.6935], ["O", 0.2934, 0.751, 0.9169], ["O", 0.94, 0.3204, 0.8171], ["O", 0.8491, 0.1783, 0.6508], ["B", 0.2307, 0.211, 0.7841], ["O", 0.5454, 0.8599, 0.6936], ["B", 0.5386, 0.5891, 0.9395], ["Hf", 0.801, 0.8985, 0.8858], ["O", 0.9747, 0.2774, 0.7088], ["B", 0.8885, 0.8245, 0.9466], ["B", 0.3539, 0.8138, 0.8916], ["O", 0.5915, 0.7231, 0.9492], ["B", 0.1199, 0.6511, 0.8135], ["O", 0.7882, 0.6493, 0.8263], ["B", 0.5508, 0.8694, 0.7987], ["B", 0.3787, 0.1436, 0.6659], ["B", 0.076, 0.248, 0.714], ["B", 0.6289, 0.2454, 0.6655], ["O", 0.1585, 0.074, 0.793], ["O", 0.6314, 0.7599, 0.8597], ["O", 0.4327, 0.7739, 0.8758], ["O", 0.2114, 0.8227, 0.9588], ["B", 0.7359, 0.4753, 0.7154], ["O", 0.2805, 0.0429, 0.8475], ["O", 0.6513, 0.9793, 0.8612], ["Hf", 0.0571, 0.6609, 0.6879], ["O", 0.6022, 0.3804, 0.7073], ["O", 0.0831, 0.1482, 0.6945], ["Hf", 0.1851, 0.4037, 0.8315], ["Hf", 0.3932, 0.9067, 0.6942], ["B", 0.6037, 0.2876, 0.9358], ["B", 0.7697, 0.0111, 0.7735], ["O", 0.4649, 0.4813, 0.9598], ["O", 0.7518, 0.1221, 0.7742], ["B", 0.0675, 0.1577, 0.6635], ["O", 0.5572, 0.5585, 0.912], ["O", 0.4699, 0.894, 0.7792], ["B", 0.0042, 0.5758, 0.7486], ["O", 0.5459, 0.5487, 0.7944], ["O", 0.4785, 0.4428, 0.6507], ["O", 0.8517, 0.6636, 0.6508], ["O", 0.9905, 0.6222, 0.8283], ["O", 0.495, 0.8132, 0.8249], ["B", 0.8183, 0.7004, 0.6763], ["Hf", 0.8738, 0.3167, 0.6785], ["B", 0.578, 0.8885, 0.6648], ["O", 0.3452, 0.0143, 0.768], ["O", 0.1737, 0.5742, 0.8237], ["B", 0.5781, 0.4556, 0.8994]]}, "definitions": "The barrier for holes is the channel's valence edge less the insulator's, and that for electrons is the insulator's conduction edge less the channel's. By our own rule, the glass's valence edge passes over one filled level for every 20 anions, which in oxides usually puts it 0.2 to 0.7 eV under the highest, and with nitrogen can put it further. Its conduction edge passes over up to as many empty levels that are spread over fewer than ten atoms.", "notes_on_the_results": {"known_limit": "Against 12 measured cases on GaN and SiC, ten of this method's conduction edges were within about 0.8 eV, as often high as low. MgO's was about 3 eV too low, and that of an oxide of Al and Ti 1.5 eV too high. So a change in the barrier for electrons between insulators was no better than predicting none. "}, "run_times": ["r²SCAN and HSE06 on the channel's crystal (4 atoms): 11 s on 16 vCPUs (Intel Xeon).", "melt, quench and vibrations of the glass with PET-MAD, 6 runs (114 atoms): 2,106 to 2,471 s each on 4 vCPUs (AMD EPYC).", "r²SCAN relaxation of the glass in the DFT code, 6 runs (114 atoms): 298 to 547 s each on 16 vCPUs (AMD EPYC).", "levels of the glass in the DFT code, once with HSE06 and twice with dielectric-dependent PBE0, 6 runs (114 atoms): 301 to 802 s each on 16 vCPUs (AMD EPYC, Intel Xeon).", "melt and quench of the insulator on the channel with PET-MAD, 10 runs (299 atoms): 786 to 2,031 s each on 16 vCPUs (AMD EPYC, Intel Xeon).", "r²SCAN relaxation of the stack in the DFT code, 10 runs (389 atoms): 421 to 1,405 s each on 16 vCPUs (AMD EPYC, Intel Xeon)."]}